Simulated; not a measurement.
{"formula": "V2O(PO4)", "space_group": "I4_1/amd", "property": "relaxed structure and formation energy", "method": {"name": "r²SCAN+U (U = 1 eV on V)", "program": "dft", "known_error": "On oxides and halides with a U in our tests, it missed measured formation enthalpies by 0.03 eV per atom and volumes by 1% on average. Its competing phases and elements may have used any of our builds. Put on one zero, their energies agreed within 0.13 meV per atom in nine of ten, but about one magnetic run in fifty ended in another state."}, "notes": ["The hull is built from a list of measured and predicted phases of these elements, in the same method. Most of those were relaxed by a learned potential and then loosely by DFT, which in a few left the potential's cell as it was.", "The energies of the metals with a U, and of O₂, F₂ and Cl₂, each have a shift that is fitted to measured formation enthalpies.", "A label such as O1 counts that element's sites, in the structure's order.", "The formation energy is relative to V's fitted energy, black P (measured enthalpies usually start from red P or else from white P, which lies higher) and O₂'s fitted energy.", "r²SCAN+U can choose the wrong magnetic order, or give one to a crystal that really has none."], "caution": "Some of these results are doubtful; see the notes after them.", "structure": {"origin_choice": 2, "cell": {"a": 5.402, "c": 12.374}, "sites": [["V", "8c", 0, 0, 0], ["P", "4b", 0, 0.25, 0.375], ["O", "4a", 0, 0.75, 0.125], ["O", "16h", 0, 0.0118, 0.3076]], "relaxed_in": "r²SCAN+U (U = 1 eV on V)", "before_relaxation": {"source": "a calculated one from the Materials Project", "space_group": "I4_1/amd", "origin_choice": 2, "cell": {"a": 5.392, "c": 12.359}, "sites": [["V", "8c", 0, 0, 0], ["P", "4b", 0, 0.25, 0.375], ["O", "4a", 0, 0.75, 0.125], ["O", "16h", 0, 0.012, 0.3076]]}}, "values": {"formation_energy_eV_per_atom": -2.524, "energy_above_hull_meV_per_atom": 0, "band_gap_eV": 0.0, "states_at_fermi_level_per_eV_per_atom": 0.06, "unenhanced_sommerfeld_coefficient_mJ_per_K2_per_mol_of_atoms": 0.14, "density_g_per_cm3": 3.91, "volume_Å3_per_atom": 11.29, "magnetic_order": "ferromagnetic", "kind_of_order_is_decided_in_this_method": true, "net_moment_μB_per_formula_unit": 5.0, "dimensions_of_bonding": 3, "is_polar": false, "nearest_neighbours_Å": {"P–O": 1.53, "V–O": 2.05}, "neighbours": {"V": "6 O (2 at 2.05 and 4 at 2.08 Å) [VO₆ octahedron, angles 80 to 100°]", "P": "4 O at 1.53 Å", "O1": "4 V at 2.05 Å", "O2": "1 P at 1.53 Å and 2 V at 2.08 Å"}, "shortest_distances_of_other_pairs_Å": {"V–V": 2.7}, "lowest_mixture_of_other_formulas": [{"formula": "V3(PO4)2", "space_group": "P2_1/c", "share_of_atoms": 0.542, "formation_energy_eV_per_atom": -2.444, "structure_is_from": "the Materials Project"}, {"formula": "V4O3(PO4)2", "space_group": "P-1", "share_of_atoms": 0.354, "formation_energy_eV_per_atom": -2.559, "structure_is_from": "our own calculations"}, {"formula": "V2O3", "space_group": "C2/c", "share_of_atoms": 0.104, "formation_energy_eV_per_atom": -2.517, "structure_is_from": "the Materials Project"}], "energy_above_that_mixture_meV_per_atom": -32}, "measured": ["Measured on V2PO5 (C2/c): band gap 0.48 eV (thermal activation of resistivity).", "Measured on VP0.5O2.5 (alloy, C2/c): saturation moment per atom 0.0675 μB (2 K, magnetisation).", "Measured on VP0.5O2.5 (alloy, C2/c): saturation moment per atom 0.0775 μB (2 K, magnetisation)."], "notes_on_the_results": {"notes": ["A learned potential took the relaxation's first steps, and DFT finished it. Its relaxation looked for no distortion of lower symmetry, except any that an order of spins or orbitals brings. A separate calculation of its harmonic phonons, in the same method, gave an imaginary mode. That may mean that the crystal would distort at 0 K, but in a metal or a magnet it can also be only an error of that calculation. These values are for the structure as given.", "The states at the Fermi level are averaged over about 0.1 eV. Its bands overlap so little that this average may be what gives it most of them, so they and the Sommerfeld coefficient are only rough.", "Through its 6 O, V shares faces with 2 V, and corners with 4 V (V–O–V 125°) and 4 P. Through its 4 O, P shares corners with 8 V.", "No other structure of this formula was found to lie lower.", "The relaxed crystal is itself among the listed phases, one from the Materials Project, and the Materials Project or the COD lists a sample in its space group.", "Occupations of the d shells' natural orbitals, out of 1 for each spin, with U = 1 eV on V: V, majority 0.98 × 2, 0.57, 0.22, 0.16 and minority 0.17, 0.14, 0.06, 0.05, 0.04.", "The electrons with a U may settle in several states, and this is the lowest that a search found in this cell.", "Any gap is under 0.05 eV, as the valence and conduction bands touch or nearly do.", "The crystal comes out as a metal with its U, which suits insulators: a U favours moments, and an order of charges or orbitals that would open a gap can be missed."]}, "run_times": {"relaxation_and_ground_state": ["r²SCAN+U single point, 8 runs (16 atoms): from 7 s (147 k-points, light settings) to 14 s (147 k-points, spin-polarised, light settings) on 4 vCPUs (AMD EPYC), summing to 74 s.", "r²SCAN+U single point, 8 runs (spin-polarised): from 11 s (32 atoms, 72 k-points, light settings) to 29 s (32 atoms, 128 k-points) on 16 vCPUs (AMD EPYC), summing to 2.3 min.", "r²SCAN+U search for the lowest filling of the orbitals, 2 runs (16 atoms, 16 k-points, spin-polarised, light settings): 7 to 9 s each on 4 vCPUs (AMD EPYC).", "r²SCAN+U relaxation, 3 runs (spin-polarised, 5 steps): from 11 s (16 atoms, 200 k-points) to 42 s (32 atoms, 5×5×5 k-mesh) on 16 vCPUs (AMD EPYC), summing to 83 s.", "r²SCAN+U single point with band energies, 5 runs (16 atoms, 512 k-points, spin-polarised): from 10 s (bands at 3 k-points) to 40 s (bands at 393 k-points) on 16 vCPUs (AMD EPYC), summing to 89 s.", "Together these used 89 vCPU-minutes."]}}